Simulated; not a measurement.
{"conductor": "WC (WC type)", "boundary": "(33-62) twin boundary", "disorientation_deg": 70, "series": ["The resistance of grain boundaries in WC (WC type): twins by 180° on planes through [1-100]", "The resistance of grain boundaries in WC (WC type): twins by 180° about the boundary's normal", "The resistance of the (33-62) twin boundary in WC type conductors"], "method": "Landauer transmission at zero bias between two semi-infinite perfect crystals, from plane-wave PAW DFT in our DFT code, in r²SCAN, PBEsol, LAK (the meta-GGA of Lebeda, Aschebrock and Kümmel) and PBEsol+SOC (with spin–orbit coupling), all on one structure. The junction's potential comes from a slab of 296 atoms, with about 25 Å or more of each crystal, k-points that span 57 Å or more, Fermi–Dirac occupations at 300 K and no search for lower electronic states. Each crystal's potential comes from a bulk run of its own. The plane waves fade out smoothly around 390 eV in r²SCAN, 390 eV in PBEsol, 570 eV in LAK and 390 eV in PBEsol+SOC. The conductance per area, G, is averaged over the electrons' energies at 300 K, with the atoms at rest, and is summed over 1,167 inequivalent k-points in r²SCAN, which the program refined. With G₁ and G₂ the perfect crystals' ballistic conductances, the specific resistance is 1/G − (1/G₁ + 1/G₂)/2, a formula that takes the arriving electrons' directions to be randomised. 1 fΩ m² is 10⁻¹⁵ Ω m². In r²SCAN, PBEsol, LAK and PBEsol+SOC we left out the program's second self-consistent run, at 300 K and on refined k-points.", "structure_found_by": "The clean boundary is flat, ordered and at 0 K. 3,454 trials on interatomic potentials, ranked by the learned potential PET-MAD, proposed its forms, at the crystal's own composition. r²SCAN relaxed the best in a periodic bicrystal, whose boundaries are about 12 Å apart, and this is the lowest that ended soundly, or the simplest that ties with it. It was then set between two perfect crystals at r²SCAN's lattice, which were held at the offset of that bicrystal's grains, and r²SCAN relaxed the 19 Å between them again, in a slab with about 7 Å or more of each.", "tests": "On 15 ordered grain boundaries in 11 conductors, 25 Å of each crystal in the slab changed the resistance by at most 0.5%. Relaxing a region about 10 Å thicker around each of those boundaries changed its resistance by at most 2%. As a second code, SIESTA with TBtrans repeated 200 of our smaller ordered boundaries in PBEsol, on the same structures and by the same formula. Of those, 95 had a guest, and 183 were drawn at random. It gave no result on 2 more. Our DFT code's whole resistance differed from SIESTA's by a median 1.3%, and by at most 20%.", "lab_check": "We found no usable measurement of the resistance of a boundary or fault in such a compound. On elemental metals' clean boundaries this method missed its lab check, as in earlier studies, since real polycrystals resisted up to several times as much.", "results": {"r²SCAN": {"specific_resistance_fOhm_m2": 13.3, "conductance_per_fOhm_m2": 0.05899, "perfect_crystal's_ballistic_conductance_per_fOhm_m2": 0.273, "percent_of_channels_reflected": 78.4, "program's_estimate_of_the_k_sum's_error_in_the_conductance_percent": 0.8}, "PBEsol": {"specific_resistance_fOhm_m2": 11.2, "conductance_per_fOhm_m2": 0.06919, "perfect_crystal's_ballistic_conductance_per_fOhm_m2": 0.306, "percent_of_channels_reflected": 77.4, "program's_estimate_of_the_k_sum's_error_in_the_conductance_percent": 0.8}, "LAK": {"specific_resistance_fOhm_m2": 17.3, "conductance_per_fOhm_m2": 0.04505, "perfect_crystal's_ballistic_conductance_per_fOhm_m2": 0.206, "percent_of_channels_reflected": 78.2, "program's_estimate_of_the_k_sum's_error_in_the_conductance_percent": 0.8}, "PBEsol+SOC": {"specific_resistance_fOhm_m2": 11.2, "conductance_per_fOhm_m2": 0.06762, "perfect_crystal's_ballistic_conductance_per_fOhm_m2": 0.276, "percent_of_channels_reflected": 75.5, "program's_estimate_of_the_k_sum's_error_in_the_conductance_percent": 0.8}}, "range_across_methods_as_percent_of_their_mean": 46.7, "resistivity_that_one_such_boundary_across_a_line_every_10_nm_would_add_uOhm_cm": {"r²SCAN": 133, "PBEsol": 112, "LAK": 173, "PBEsol+SOC": 112}, "copper_calculated_likewise": {"boundary": "Σ5 (210)[001] symmetric tilt boundary", "specific_resistance_fOhm_m2": {"r²SCAN": 0.142, "PBEsol": 0.14, "LAK": 0.146}, "this_boundary's_over_that": {"r²SCAN": 94, "PBEsol": 80, "LAK": 120}}, "the_boundary": {"about": "In r²SCAN, for the clean boundary in the periodic bicrystal. A bond joins unlike atoms within 2.75 Å. An atom is disturbed if its neighbours lie, as a root mean square, over a tenth of the shortest bond from their places in either grain.", "lattice_constants_A": [2.913, 2.913, 2.836], "energy_J_m2": 4.068, "excess_volume_A3_per_A2": 0.29, "repeat's_area_A2": 45.4, "the_boundary's_plane_is": "no mirror or glide plane", "disturbed_atoms_per_nm2": 52.9, "net_bonds_missing_per_nm2": 17.6, "shortest_distances_A": {"bicrystal": {"C–C": 2.75, "C–W": 2.03, "W–W": 2.59}, "bulk": {"C–C": 2.84, "C–W": 2.2, "W–W": 2.84}}}, "its_electrons": {"method": "r²SCAN", "percent_reflected_at_0.15_eV_below_the_Fermi_level_at_it_and_0.15_eV_above": [73, 79, 73], "least_and_most_Bader_charge_e": {"between_the_crystals": {"C": [-1.5, -1.24], "W": [1.1, 1.58]}, "in_the_lower_crystal": {"C": -1.49, "W": 1.49}}}, "structure": {"repeat_in_the_plane_A": [[5.0449, 0.0, 0.0], [0.0, 8.9919, 0.0]], "lower_crystal": {"fills_the_heights_below_A": 2.901, "vectors_A": [[5.0449, 0.0, 0.0], [0.0, 8.9919, 0.0], [-2.5224, 3.1546, 0.4593]], "atoms_A": [["W", 3.642, 5.167, 5.886], ["C", 2.801, 4.297, 7.723]]}, "atoms_between_A": [["C", 2.8, 8.719, 3.128], ["W", 3.644, 4.224, 3.13], ["C", 0.28, 2.882, 3.588], ["W", 1.119, 7.376, 3.587], ["C", 2.803, 6.034, 4.049], ["W", 3.643, 1.54, 4.047], ["C", 0.278, 0.198, 4.504], ["W", 1.121, 4.696, 4.509], ["C", 2.803, 3.355, 4.97], ["W", 3.642, 7.847, 4.967], ["C", 0.278, 6.503, 5.426], ["W", 1.12, 2.01, 5.418], ["C", 2.801, 0.668, 5.881], ["W", 3.642, 5.167, 5.894], ["W", 1.116, 8.317, 6.337], ["C", 0.277, 3.829, 6.34], ["C", 2.801, 6.971, 6.809], ["W", 3.642, 2.485, 6.805], ["C", 0.276, 1.137, 7.246], ["W", 1.12, 5.635, 7.264], ["W", 3.633, 8.79, 7.713], ["C", 2.81, 4.295, 7.752], ["W", 1.119, 2.95, 8.155], ["C", 0.272, 7.449, 8.161], ["C", 2.808, 1.626, 8.626], ["W", 3.63, 6.115, 8.69], ["W", 1.113, 0.271, 9.078], ["C", 0.282, 4.771, 9.127], ["C", 2.792, 7.912, 9.545], ["W", 3.638, 3.424, 9.575], ["C", 0.243, 2.067, 9.957], ["W", 1.114, 6.616, 9.978], ["W", 3.639, 0.711, 10.471], ["C", 2.671, 5.311, 10.564], ["W", 1.136, 3.826, 10.859], ["C", 0.271, 8.443, 10.877], ["C", 2.722, 2.464, 11.246], ["W", 3.715, 7.023, 11.504], ["W", 1.138, 1.191, 11.814], ["C", 2.765, 8.804, 12.187], ["C", 4.802, 4.308, 12.275], ["W", 1.384, 5.686, 12.647], ["W", 3.852, 2.527, 12.957], ["C", 4.846, 6.96, 13.215], ["C", 2.251, 3.947, 13.585], ["W", 1.387, 8.322, 13.603], ["C", 4.896, 0.815, 13.898], ["W", 3.928, 5.207, 13.991], ["W", 1.408, 2.12, 14.484], ["C", 2.28, 6.563, 14.505], ["W", 3.929, 7.92, 14.886], ["C", 4.775, 3.416, 14.917], ["C", 2.241, 0.275, 15.335], ["W", 1.41, 4.767, 15.383], ["W", 3.937, 1.619, 15.772], ["C", 4.759, 6.122, 15.836], ["C", 2.251, 2.953, 16.3], ["W", 1.403, 7.446, 16.307], ["C", 4.757, 8.791, 16.71], ["W", 3.934, 4.294, 16.748], ["W", 1.402, 1.139, 17.198], ["C", 2.247, 5.633, 17.216], ["W", 3.926, 6.981, 17.656], ["C", 4.767, 2.475, 17.653], ["C", 2.246, 8.325, 18.121], ["W", 1.406, 3.821, 18.124], ["C", 4.766, 5.164, 18.581], ["W", 3.925, 0.671, 18.568], ["C", 2.244, 2.007, 19.036], ["W", 1.402, 6.506, 19.043], ["C", 4.764, 7.851, 19.492], ["W", 3.925, 3.351, 19.494], ["C", 2.245, 4.693, 19.957], ["W", 1.402, 0.2, 19.953], ["C", 4.765, 1.538, 20.412], ["W", 3.925, 6.036, 20.415], ["C", 2.243, 7.378, 20.874], ["W", 1.403, 2.88, 20.874], ["C", 4.767, 4.223, 21.333], ["W", 3.924, 8.72, 21.332]], "upper_crystal": {"fills_the_heights_above_A": 21.561, "vectors_A": [[-5.0449, 0.0, 0.0], [0.0, -8.9919, 0.0], [2.5224, -3.1546, 0.4593]], "atoms_A": [["W", 1.403, 3.825, 18.116], ["C", 2.243, 4.695, 19.954]]}}, "run_times": ["r²SCAN relaxation between two leads, in our DFT code (140 atoms): 107 s on 32 vCPUs (AMD EPYC 9755).", "r²SCAN transmission in our DFT code (296 atoms): 11,914 s on 32 vCPUs (AMD EPYC 9755).", "PBEsol transmission in our DFT code (296 atoms): 9,640 s on 32 vCPUs (AMD EPYC 9755).", "LAK transmission in our DFT code, in which at least one calculation stopped for want of memory: 947 s on 32 vCPUs (AMD EPYC 9755).", "LAK transmission in our DFT code (296 atoms): 1,161 s on one H100.", "PBEsol+SOC transmission in our DFT code (296 atoms): 5,131 s on one H100."]}